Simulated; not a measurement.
{"formula": "FeAuO4", "space_group": "I4_1md", "property": "refractive index and optical absorption", "method": {"name": "r²SCAN+U by independent particles, moved to HSE06's gap, without excitons, local fields, phonons or spin–orbit coupling", "program": "dft", "known_error": "We have no test on magnets, and in our tests on 54 other crystals with direct gaps over 1.2 eV, it missed the refractive index measured below the gap by 3% on average."}, "notes": ["Spin–orbit coupling, which is left out, widens the band gap by an estimated 0.07 eV, and may move the onsets by as much.", "The onsets share the error of HSE06's gap. In our tests on 44 magnetic insulators of 3d metals, HSE06 missed the measured gap, mostly an edge of absorption, by 0.7 eV on average, and was usually too wide.", "Coordinates of k are in the reciprocal axes of the conventional cell.", "The remaining notes are on the crystal's structure and ground state.", "In our tests on oxides, the gap in r²SCAN with a U missed measured ones by 0.5 eV on average, and was about as often too wide as too narrow.", "r²SCAN+U can choose the wrong magnetic order, or give one to a crystal that really has none."], "caution": "Some of these results are doubtful; see the notes after them.", "values": {"refractive_index_at_long_wavelengths": 3.13, "electronic_permittivity": 9.78, "refractive_index_at_589_nm": 3.99, "refractive_index_at_589_nm_by_polarisation": {"across c": 3.97, "along c": 4.03}, "birefringence_at_long_wavelengths": 0.188, "birefringence_at_589_nm": 0.065, "abbe_number": null, "onset_of_direct_absorption_at_1_per_μm_eV": 2.03, "onset_above_band_gap_eV": 0.47, "onset_of_direct_absorption_at_10_per_μm_eV": 2.36, "direct_absorption_at_589_nm_per_μm": 2.3, "efficiency_of_an_ideal_solar_cell_0.5_μm_thick_by_direct_absorption_percent": 16.7}, "structure": {"cell": {"a": 6.439, "c": 6.305}, "sites": [["Fe", "4a", 0, 0, 0], ["Au", "4a", 0, 0, 0.4829], ["O", "8b", 0, 0.1903, 0.7416], ["O", "8b", 0, 0.1949, 0.2386]], "relaxed_in": "r²SCAN+U (U = 2.5 eV on Fe)", "starting_structure": "a calculated one from the Alexandria database"}, "ground_state": {"method": "r²SCAN+U", "program": "dft", "energy_above_hull_meV_per_atom": 135, "magnetic_order": "antiferromagnetic"}, "notes_on_the_results": {"notes": ["Every transition is moved up by 1.11 eV, which makes the least direct gap 1.87 eV, as in HSE06. The band gap in HSE06 is 1.56 eV, and without phonons nothing is absorbed between the two.", "The transition across r²SCAN+U's least direct gap, at a point near k = (0, 0, 0.93), is forbidden or nearly so: its Kane energy 2|p|²/m is under 0.01 eV. The first transition at that point whose mean Kane energy is 1 eV or more lies 1.76 eV higher.", "Some polarisation reaches 1 per μm at 2.00 eV, and at 2.21 eV all of them do, a spread of 0.21 eV. By axis, it is first reached at 2.00 eV across c and 2.21 eV along c.", "Up to 9 eV, the mean ε₂, smoothed by 0.1 eV, has peaks of 13 at 2.6 eV and 12 at 4.9 eV.", "Light of 589 nm lies above the direct gap, so the index there is the real part of a complex one, which we haven't tested and which can change fast with the wavelength. The mean index rises by 0.7285 from 656 to 486 nm, for an Abbe number of 4.1, which doesn't count, since the crystal absorbs at or near those wavelengths.", "Sunlight (AM1.5G) offers 27.1 mA/cm² above the band gap of 1.56 eV, of which a film 500 nm thick on a mirror, with no reflection at its front, absorbs 14.6 by direct transitions. With only the radiative loss of a perfect absorber with that gap, a film's efficiency would be 16.7%. With so indirect a gap a real film also absorbs with a phonon's help, as silicon does, and could be far more efficient. That is as uncertain as the absorption near the edge.", "The shift exceeds the gap that it corrects, so the strength of the absorption near the edge is uncertain. Where that absorption is strong, the index is uncertain too, even at long wavelengths. In a magnet one shift for all transitions is crude, and those within an ion's own shell, which colour many such crystals, are missing. If p, d or f levels of Au form a band edge, spin–orbit coupling mixes them, which can brighten a weak or forbidden transition, though not one that parity forbids, and can shrink the spread between polarisations.", "The remaining notes are on the crystal's structure and ground state.", "The crystal's relaxation began in space group Fdd2 with 12 atoms in the primitive cell, and ended within 0.03 Å of the higher symmetry of space group I4_1md."]}, "run_times": {"this_property": ["HSE06 single point with band energies (12 atoms, 4×4×4 k-mesh, bands at 6 k-points, spin-polarised): 47 s on 16 vCPUs (AMD EPYC).", "r²SCAN+U single point with independent-particle optics (12 atoms, 256 k-points, 101 bands, k·p interpolation between the k-points, spin-polarised): 61 s on 16 vCPUs (AMD EPYC).", "r²SCAN+U single point with independent-particle optics (12 atoms, 256 k-points, 1 k-point for the optics, 26 empty bands, spin-polarised): 36 s on 16 vCPUs (AMD EPYC).", "Together these used 38 vCPU-minutes."]}}